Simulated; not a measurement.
{"formula": "Na3Sc3NpSe8", "space_group": "R-3m", "property": "altermagnetism and spin splitting", "method": {"name": "r²SCAN+rVV10", "program": "dft", "known_error": "Its classing of a given order agreed with a second analysis for all 137 antiferromagnets in our tests, so it is as sure as the calculated order and structure."}, "notes": ["These values belong to the calculated collinear order, which may well not be the real one, and another order would have others.", "The values leave out spin–orbit coupling.", "The remaining notes are on the crystal's structure and ground state.", "A partly filled 5f shell has several states in r²SCAN, and a calculation can end in one that is up to 0.1 eV per atom above the lowest, with another gap and another ranking of the magnetic orders.", "The moments on neptunium are the spins alone, without the orbital moment, which opposes the spin and is usually as large or larger. The real moments on neptunium, and their order, may be quite different, or they may vanish.", "r²SCAN puts the filled 5f levels of neptunium too high and the empty ones too low, so the real gap may be much wider than r²SCAN's.", "With spin–orbit coupling a gap in r²SCAN+rVV10 is usually too narrow, so it needn't be nearer the real one than the gap without.", "r²SCAN+rVV10 can choose the wrong magnetic order, or give one to a crystal that really has none."], "caution": "The crystal's structure or ground state is in some doubt; see the notes after the results.", "values": {"is_altermagnet": false, "largest_spin_moment_within_a_sphere_μB": 3.04}, "structure": {"cell": {"a": 7.886, "c": 20.506}, "sites": [["Na", "9d", 0.5, 0, 0.5], ["Sc", "9e", 0.5, 0, 0], ["Np", "3a", 0, 0, 0], ["Se", "6c", 0, 0, 0.2596], ["Se", "18h", 0.1608, 0.8392, 0.5916]], "relaxed_in": "r²SCAN+rVV10", "starting_structure": "a calculated one from the Alexandria database"}, "ground_state": {"method": "r²SCAN+rVV10", "program": "dft", "energy_above_hull_meV_per_atom": 26, "magnetic_order": "antiferromagnetic"}, "notes_on_the_results": {"notes": ["In the calculated order, spins are opposed in 2/3 of the Np–Np pairs at 7.89 Å and in 1/3 at 8.21 Å. The real crystal's pattern can be another.", "It isn't an altermagnet, since a translation takes one spin's atoms to the other's, which makes the two spins' bands the same at every k-point. None of the orders that were searched is one.", "The remaining notes are on the crystal's structure and ground state.", "The ground state's band edges weren't searched for again with spin–orbit coupling, so its gap with that may be too wide."]}}